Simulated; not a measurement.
{"formula": "NbPdAl", "space_group": "I4mm", "property": "relaxed structure and formation energy", "method": {"name": "r²SCAN", "program": "dft", "known_error": "On alloys and other crystals with few anions or none in our tests, it missed measured formation enthalpies by 0.05 eV per atom and volumes by 1.5% on average. Its competing phases and elements may have used any of our builds. Put on one zero, their energies agreed within 0.13 meV per atom in nine of ten, but about one magnetic run in fifty ended in another state."}, "notes": ["A learned potential took the relaxation's first steps, and DFT finished it. No distortion of lower symmetry was looked for, except any that an order of spins or orbitals brings, so the crystal may be unstable against one.", "The hull is built from a list of measured and predicted phases of these elements, in the same method. Most of those were relaxed by a learned potential and then loosely by DFT, which in a few left the potential's cell as it was.", "In our tests the cohesive energies of 22 transition metals missed by 0.4 eV per atom on average, and a compound carries its elements' errors in proportion.", "The states at the Fermi level are averaged over about 0.1 eV.", "The formation energy is relative to bcc Nb, fcc Pd (ferromagnetic in r²SCAN, unlike the real metal; the moments lower that metal by about 10 meV per Pd atom) and fcc Al.", "Our list of phases has no other structure of this formula, so none was compared."], "values": {"formation_energy_eV_per_atom": -0.603, "energy_above_hull_meV_per_atom": 17, "cohesive_energy_eV_per_atom": 5.31, "band_gap_eV": 0.0, "states_at_fermi_level_per_eV_per_atom": 0.33, "unenhanced_sommerfeld_coefficient_mJ_per_K2_per_mol_of_atoms": 0.78, "density_g_per_cm3": 8.09, "volume_Å3_per_atom": 15.49, "magnetic_order": "none", "dimensions_of_bonding": 3, "is_polar": true, "nearest_neighbours_Å": {"Pd–Al": 2.58, "Nb–Al": 2.81}, "neighbours": {"Nb": "4 Al at 2.81 Å, 4 Nb at 2.89 Å and 4 Pd at 2.91 Å [cuboctahedron]", "Pd": "4 Al at 2.58 Å, 4 Pd at 2.89 Å and 4 Nb at 2.91 Å [cuboctahedron]", "Al": "4 Pd at 2.58 Å, 4 Nb at 2.81 Å and 4 Al at 2.89 Å [cuboctahedron]"}, "lowest_mixture_of_other_formulas": [{"formula": "PdAl", "space_group": "P2_13", "share_of_atoms": 0.604, "formation_energy_eV_per_atom": -0.926, "structure_is_from": "the Materials Project"}, {"formula": "Nb15Pd", "space_group": "Pm-3m", "share_of_atoms": 0.333, "formation_energy_eV_per_atom": -0.062, "structure_is_from": "our own calculations"}, {"formula": "Nb2PdAl3", "space_group": "P6_3/mmc", "share_of_atoms": 0.062, "formation_energy_eV_per_atom": -0.64, "structure_is_from": "OQMD"}], "energy_above_that_mixture_meV_per_atom": 17}, "structure": {"cell": {"a": 2.888, "c": 11.142}, "sites": [["Nb", "2a", 0, 0, 0], ["Pd", "2a", 0, 0, 0.3144], ["Al", "2a", 0, 0, 0.6734]], "relaxed_in": "r²SCAN", "before_relaxation": {"source": "a calculated one from the Alexandria database", "space_group": "I4mm", "cell": {"a": 2.916, "c": 11.157}, "sites": [["Nb", "2a", 0, 0, 0], ["Pd", "2a", 0, 0, 0.3144], ["Al", "2a", 0, 0, 0.6724]]}}, "notes_on_the_results": {"notes": ["No lower state came from starting with parallel spins."]}, "run_times": {"relaxation_and_ground_state": ["The learned potential PET-MAD, first guess at the structure, which DFT may not use (3 atoms): 16 s on 4 vCPUs (AMD EPYC).", "r²SCAN single point, 4 runs (3 atoms): from 6 s (243 k-points, spin-polarised) to 9 s (800 k-points, spin-polarised, light settings) on 4 vCPUs (AMD EPYC), summing to 29 s.", "r²SCAN relaxation (3 atoms, 800 k-points, 5 steps): 10 s on 4 vCPUs (AMD EPYC).", "r²SCAN relaxation (3 atoms, 4,608 k-points, 6 steps): 12 s on 16 vCPUs (AMD EPYC).", "r²SCAN single point with band energies (3 atoms, 1,125 k-points, bands at 351 k-points): 10 s on 4 vCPUs (AMD EPYC).", "Together these used 7.5 vCPU-minutes."]}}